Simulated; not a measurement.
{"formula": "ZnAs2", "space_group": "P2_1/c", "property": "relaxed structure and ground state", "method": {"name": "MS2", "program": "VASP 6.6.1", "in_general": "The crystal is relaxed with density functional theory in VASP, a plane-wave PAW code, using MS2, a meta-GGA functional, with spin. DFT starts from a learned potential's guess (PET-MAD or PET-OMat) where that lies near the starting structure, and from the starting structure too where the guess goes far. A few collinear magnetic orders are tried wherever a moment survives, and the relaxation keeps the starting symmetry unless such an order lowers it. All this is at 0 K, for perfectly ordered crystals, without zero-point energy, spin–orbit coupling, a Hubbard U or long-range dispersion forces. VASP gives the energies, forces and stresses, and our own optimiser moves the atoms and the cell, with the stress corrected for the finite cutoff. In our tests, runs on one structure settled in states up to 0.17 eV per atom apart, and volumes were up to 8% too small."}, "structure": {"cell": {"a": 9.2, "b": 7.652, "c": 7.97, "beta": 102.49}, "sites": [["Zn", "4e", 0.0826, 0.249, 0.3944], ["Zn", "4e", 0.3892, 0.5994, 0.2232], ["As", "4e", 0.0666, 0.7433, 0.8926], ["As", "4e", 0.2369, 0.5141, 0.433], ["As", "4e", 0.2438, 0.5089, 0.9357], ["As", "4e", 0.3846, 0.5773, 0.7186]], "relaxed_in": "MS2", "starting_structure": "a measured one from the Crystallography Open Database", "before_relaxation": {"space_group": "P2_1/c", "cell": {"a": 9.287, "b": 7.691, "c": 8.01, "beta": 102.28}, "sites": [["Zn", "4e", 0.0809, 0.2479, 0.3957], ["Zn", "4e", 0.3925, 0.5963, 0.2207], ["As", "4e", 0.0691, 0.7468, 0.8919], ["As", "4e", 0.2401, 0.513, 0.4345], ["As", "4e", 0.2414, 0.5082, 0.9368], ["As", "4e", 0.3803, 0.5776, 0.7226]]}}, "values": {"volume_Å3_per_atom": 22.82, "density_g_per_cm3": 5.22, "formation_energy_eV_per_atom": -0.144, "band_gap_eV": 0.57, "least_direct_gap_eV": 0.57, "magnetic_order": "none"}, "measured": ["Measured at an unlisted temperature: a = 9.287 Å, b = 7.691 Å, c = 8.010 Å and β = 102.28° (Fleet, Acta Crystallographica B 30, 122, 1974; COD 2106677). The relaxed volume is 2.0% smaller. In the measured cell, the relaxed fractional coordinates put every atom within 0.06 Å of its measured place."], "notes_on_the_results": {"notes": ["Relaxed ZnAs₂: space group P2_1/c, 24 atoms in the primitive cell, 22.82 Å³ per atom, 5.22 g/cm³", "Neighbours: Zn1 has 4 As (2 at 2.40, 1 at 2.45 and 1 at 2.46 Å) [ZnAs₄ tetrahedron]. Zn2 has 4 As (1 at 2.44, 1 at 2.47 and 2 at 2.49 Å) [ZnAs₄ tetrahedron, angles 105 to 125°]. As1 has 2 As at 2.40 and 2.41 Å and 2 Zn at 2.40 Å. As2 has 2 As at 2.41 and 2.43 Å and 2 Zn at 2.46 and 2.49 Å. As3 has 2 As at 2.40 and 2.43 Å and 2 Zn at 2.45 and 2.49 Å. As4 has 2 As at 2.43 Å and 2 Zn at 2.44 and 2.47 Å. The shortest Zn–Zn distance is 3.98 Å.", "Formation energy: −0.144 eV per atom, from hcp Zn (space group P6_3/mmc) and grey As (space group R-3m).", "Magnetism: no moments survive from a start with parallel spins.", "Band gap (MS2): 0.57 eV, direct, at Γ."]}, "run_times": {"this_calculation": ["The learned potential PET-MAD, first guess at the structure, which DFT may not use (24 atoms): 23 s on 4 vCPUs (AMD EPYC).", "VASP, MS2 single point, 3 runs (24 atoms): from 7.4 min (40 k-points) to 15 min (48 k-points) on 16 vCPUs, summing to 30 min.", "The learned potential PET-OMat, finite-difference Hessian to precondition DFT's relaxation (24 atoms): 9 s on 4 vCPUs (AMD EPYC).", "VASP, MS2 relaxation (24 atoms, 3×3×3 k-mesh, 5 steps): 30 min on 16 vCPUs (AMD EPYC).", "VASP, MS2 single point with band energies (24 atoms, 40 k-points, bands at 104 k-points): 63 min on 16 vCPUs (AMD EPYC).", "Together these used 33 vCPU-hours."]}}